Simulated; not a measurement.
{"formula": "SrNiO3", "space_group": "Pm-3m", "property": "magnetic moments under pressure", "method": {"name": "r²SCAN+U (U = 2.4 eV on Ni), from cells of slightly less and more volume with the shape and atoms relaxed, at 0 K", "program": "dft", "known_error": "In our tests of r²SCAN on three strongly magnetic metals, the net moment's fall with pressure was within 12% of the measured one in two of them, but three times too small in YFe₂, and in 29 crystals whose d ln m/d ln V was 1 or more, another meta-GGA found no magnetic order in half, and typically differed by a factor of two in the rest."}, "notes": ["The remaining notes are on the crystal's structure and ground state.", "r²SCAN+U can choose the wrong magnetic order, or give one to a crystal that really has none."], "caution": "The crystal's structure or ground state is in some doubt; see the notes after the results.", "structure": {"cell": {"a": 3.832}, "sites": [["Sr", "1a", 0, 0, 0], ["Ni", "1b", 0.5, 0.5, 0.5], ["O", "3c", 0, 0.5, 0.5]], "relaxed_in": "r²SCAN+U (U = 2.4 eV on Ni)", "starting_structure": "a calculated one from the Materials Project"}, "values": {"log_moment_slope_with_log_volume": 1.6, "hydrostatic_bulk_modulus_GPa": 139}, "ground_state": {"method": "r²SCAN+U", "program": "dft", "energy_above_hull_meV_per_atom": 147, "magnetic_order": "ferrimagnetic"}, "notes_on_the_results": {"notes": ["With 2% less and more volume (steps of 0.02 in ln V), and the shape and atoms relaxed, in the same magnetic order, the pressure changes by +2.91 and −2.65 GPa, which is a bulk modulus of 139 GPa.", "The integral of the spin density's size, which is 0.47 μB per atom, changes by −3.25% when squeezed and by +3.17% when stretched, so d ln m/d ln V is 1.60.", "The remaining notes are on the crystal's structure and ground state.", "The crystal lies 147 meV per atom above another structure of this formula, one from our own calculations in space group Pnma.", "The crystal comes out as a metal with its U, which suits insulators: a U favours moments, and an order of charges or orbitals that would open a gap can be missed."]}, "run_times": {"this_property": ["r²SCAN+U relaxation in a fixed cell, 3 runs (5 atoms, 1,458 k-points, spin-polarised, 1 step): 9 to 10 s each on 4 vCPUs (AMD EPYC), summing to 29 s."]}}